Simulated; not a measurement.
{"formula": "BaCuSeF", "space_group": "P4/nmm", "property": "point defect", "of": {"defect": "Ba on Cu's site"}, "method": {"name": "r²SCAN supercell at one k-point, searched from several starting structures in PBEsol, corrected for its size, and set against HSE06's band edges", "program": "VASP 6.6.1, with our DFT code for the band edges and the permittivity, and pydefect 0.10.1 for the correction", "known_error": "This sort of defect wasn't checked systematically, but donors' levels deeper than 0.1 eV were 0.4 eV from measured ones on average, and anion vacancies' 0.6 eV; formation energies were 0.5 eV off for Schottky and Frenkel pairs, nearly all in halides, and a like calculation of neutral oxygen vacancies was 0.8 eV off."}, "notes": ["Charges from +1 to −1 were calculated, in a supercell of 64 atoms whose images lie 11.9 Å apart. There, at one mean-value k-point, away from Γ, VASP relaxed eleven defect structures with PBEsol, and then, with r²SCAN, the best at each charge that the defect held. A relaxation stops, often at its first step in the second functional, once it is predicted to gain under 4 meV more in the first or 8 meV in the second, and that gain is counted. One that runs out of steps may have up to 50 meV left. The size correction (after Kumagai and Oba) uses a static permittivity of 12.3 to 13.3 by axis.", "F₂ is taken as no richer than at 1000 K and 1 bar, and all else is at 0 K.", "This Ba has its usual valence at a charge of +1, so at −1 the last electrons may be trapped on the host's atoms beside it. Only the nearest neighbours are listed, so longer bonds may be left out. HSE06 often makes so wide a gap too narrow, by a few tenths of an eV or, in the widest, by over 2 eV, so levels may lie further from one edge or both than is given, and one just inside the true gap may be missed. The edges' error also passes into the formation energies of charged states, and of those with a shallow or localised carrier.", "The remaining notes are on the crystal's structure and ground state.", "r²SCAN puts Cu's and Ag's filled d levels too high, so such a compound's gap is typically 0.6 to 1.1 eV too narrow, and can close."], "caution": "Some of these results are doubtful; see the notes after them.", "structure": {"origin_choice": 2, "cell": {"a": 4.221, "c": 9.17}, "sites": [["Ba", "2c", 0.25, 0.25, 0.3288], ["Cu", "2a", 0.75, 0.25, 0], ["Se", "2c", 0.25, 0.25, 0.8483], ["F", "2b", 0.75, 0.25, 0.5]], "relaxed_in": "r²SCAN", "starting_structure": "a calculated one from the Materials Project"}, "values": {"host_band_gap_eV": 2.55, "stable_charges": [1, -1], "further_charges_may_be_stable": true, "transition_levels": [{"charges": "+1/-1", "above_valence_band_eV": 2.16, "below_conduction_band_eV": 0.38}], "formation_energy_with_fermi_level_at_valence_band_top_eV": {"+1": 3.24, "-1": 7.57}, "formation_energy_with_fermi_level_in_mid_gap_eV": 4.51, "growth_for_these_energies": {"favours_the_defect": "most", "chemical_potentials_from_elements_at_0_K_eV": {"Ba": -4.09, "Cu": 0.0}, "in_equilibrium_with": ["elemental Cu", "solid BaF₂ from the Materials Project", "solid BaSe from the Materials Project"]}, "opposite_growth": {"chemical_potentials_from_elements_at_0_K_eV": {"Ba": -4.51, "Cu": 0.0}, "in_equilibrium_with": ["solid BaF₂ from the Materials Project", "solid Cu₃Se₂ from the Materials Project"], "adds_to_formation_energy_eV": 0.42}}, "ground_state": {"method": "r²SCAN", "program": "our DFT code", "energy_above_hull_meV_per_atom": 0, "magnetic_order": "none"}, "notes_on_the_results": {"notes": ["Aligned by the mean electrostatic potential, HSE06's valence-band top lies 0.64 eV below r²SCAN's, and its conduction-band bottom 0.16 eV above r²SCAN's, whose gap is 1.75 eV with the supercell's settings. Unless it is said below, a deep level stays put while those edges move, so its depth changes by that edge's shift.", "The level (+1/−1) is where those two charges cross, but the charge 0 may be stable between them, since the search for a trapped electron found only one that has at most a quarter of its orbital on any one atom, and whose depth this method can't give. Such a carrier can still be a small polaron that one atom shares with its neighbours. By r²SCAN or r²SCAN+rVV10, with the self-interaction taken out, most that we examined had over two thirds of their orbital on seven atoms. The charge of −1 may not be stable at all, since the state at a charge of 0 may lie lower.", "At a charge of +1, it has 4 Se at 2.89 to 3.02 Å and 4 Cu at 3.27 to 3.45 Å, where Cu had 4 Se at 2.53 Å and 4 Cu at 2.99 Å, and lies 0.4 Å off the site, and 2 Cu atoms have moved 0.7 to 0.8 Å away from the defect's site. At a charge of −1, it has 4 Se at 2.92 to 3.01 Å, 5 Cu at 3.10 to 3.44 Å and 1 Ba at 3.56 Å, where Cu had 4 Se at 2.53 Å, 4 Cu at 2.99 Å and 1 Ba at 3.68 Å, and lies 0.4 Å off the site, and one Se atom has moved 0.9 Å away from the defect's site.", "These further numbers aren't settled. A state at a charge of 0 isn't counted, since a carrier might trap itself more deeply. If it is counted, then by r²SCAN's own states, at +1, 0 and −1, the metastable (+1/0) lies 0.36 eV below the conduction-band bottom. At a charge of 0 the search for a trapped electron found one that is bound by 0.55 eV, but only 22% of it lies on its leading atom. The distortion that traps the electron costs 0.76 eV, so that its light would peak at 1.23 eV."]}, "run_times": {"this_property": ["Our DFT code, r²SCAN single point (8 atoms, 64 k-points): 8 s on 4 vCPUs (AMD EPYC).", "Our DFT code, HSE06 single point (8 atoms, 64 k-points): 27 s on 16 vCPUs (AMD EPYC).", "Our DFT code, r²SCAN single point with band energies (8 atoms, 128 k-points, bands at 4 k-points): 11 s on 4 vCPUs (AMD EPYC).", "Our DFT code, r²SCAN DFPT Γ-point phonons, permittivity and Born charges with their ground state (8 atoms, 100 k-points, further k-points of its own for the field's response): 45 s on 16 vCPUs (AMD EPYC).", "pydefect, finite-size charge corrections, 16 runs: 2 to 4 s each on 4 vCPUs, summing to 44 s.", "Its runs, timed or not, include those on the perfect crystal, and any on an element, but not those behind its hull of competing phases."]}}